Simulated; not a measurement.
{"formula": "LaRu4P12", "space_group": "Im-3", "property": "relaxed structure and ground state", "method": {"name": "BLYP", "program": "dft", "in_general": "The crystal is relaxed with density functional theory in a plane-wave PAW code, using BLYP, a GGA functional, with spin. DFT starts from a learned potential's guess (PET-MAD or PET-OMat) where that lies near the starting structure, and from the starting structure too where the guess goes far. A few collinear magnetic orders are tried wherever a moment survives, and the relaxation keeps the starting symmetry unless such an order lowers it. All this is at 0 K, for perfectly ordered crystals, without zero-point energy, spin–orbit coupling, a Hubbard U or long-range dispersion forces."}, "structure": {"cell": {"a": 8.266}, "sites": [["La", "2a", 0, 0, 0], ["Ru", "8c", 0.25, 0.25, 0.25], ["P", "24g", 0, 0.1433, 0.3572]], "relaxed_in": "BLYP", "starting_structure": "a calculated one from the Materials Project", "before_relaxation": {"space_group": "Im-3", "cell": {"a": 8.08}, "sites": [["La", "2a", 0, 0, 0], ["Ru", "8c", 0.25, 0.25, 0.25], ["P", "24g", 0, 0.1437, 0.3586]]}}, "values": {"volume_Å3_per_atom": 16.61, "density_g_per_cm3": 5.38, "formation_energy_eV_per_atom": -0.564, "band_gap_eV": 0.0, "magnetic_order": "none"}, "notes_on_the_results": {"notes": ["Relaxed LaRu₄P₁₂: space group Im-3, 17 atoms in the primitive cell, 16.61 Å³ per atom, 5.38 g/cm³", "Neighbours: La has 12 P at 3.18 Å and 8 Ru at 3.58 Å. Ru has 6 P at 2.42 Å and 2 La at 3.58 Å [RuP₆ octahedron, angles 82 to 98°]. P has 2 P at 2.36 and 2.37 Å, 2 Ru at 2.42 Å and 1 La at 3.18 Å.", "Formation energy: −0.564 eV per atom, from double hcp La (space group P6_3/mmc), hcp Ru (space group P6_3/mmc) and black P (space group Cmce; measured enthalpies usually start from red P or else from white P, which lies higher).", "Magnetism: no moments survive from a start with parallel spins.", "Band gap (BLYP): none, so it is a metal. The density of states at the Fermi level, averaged over about 0.1 eV, is 0.30 per eV per atom."]}, "run_times": {"this_calculation": ["BLYP single point, 4 runs (17 atoms): from 6 s (5×5×5 k-mesh, light settings) to 17 s (7×7×7 k-mesh) on 4 vCPUs (Intel Xeon), summing to 49 s.", "BLYP relaxation (17 atoms, 6×6×6 k-mesh, 5 steps): 7 s on 16 vCPUs (AMD EPYC).", "BLYP single point with band energies (17 atoms, 6×6×6 k-mesh, bands at 59 k-points): 11 s on 4 vCPUs (AMD EPYC).", "Together these used 5.9 vCPU-minutes."]}}